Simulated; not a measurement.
{"formula": "CaBi2GaO6", "space_group": "R3", "property": "electric field gradients and quadrupole couplings", "method": {"name": "r²SCAN", "program": "dft", "known_error": "In our tests on 74 crystals, none a known magnet or with a U, 83 quadrupole couplings lay typically 10% from the measured ones, but small ones can be far off, and in four salts with nearly degenerate d orbitals Fe's Mössbauer splittings were mostly 1.6 to 3 times too large."}, "notes": ["The gradients are for atoms at rest. Vzz is the tensor's principal value of largest size. A coupling is the size of eQVzz/h, for the isotope's tabulated quadrupole moment Q (Stone, IAEA, INDC(NDS)-0833, 2021, and for Bi arXiv:2503.19488). A site's number counts its element's sites in the structure's order. The gradients are calculated with harder PAW data than usual, which can change the gradients at elements other than Bi by about a tenth.", "Spin–orbit coupling is left out, which can move the gradients at and beside Bi. In our tests it moved some heavy elements' by next to nothing, and Bi's in Bi₂Se₃ by over half.", "The gradients are those of the magnetic state, whose order, uneven filling of the orbitals or slight distortion can give a site a gradient or an asymmetry that the structure's symmetry forbids. Where it makes a site's atoms differ, the largest is given. An NQR line leaves out the hyperfine field of that order, which would split it.", "The remaining notes are on the crystal's structure and ground state.", "r²SCAN can choose the wrong magnetic order, or give one to a crystal that really has none."], "caution": "The crystal's structure or ground state is in some doubt; see the notes after the results.", "values": {"sites": {"Ca": {"Vzz_1e21_V_per_m2": 1.8, "asymmetry": 0.0, "isotope": "43Ca", "quadrupole_coupling_size_MHz": 1.77, "highest_NQR_line_MHz": 0.38}, "Bi1": {"Vzz_1e21_V_per_m2": -2.22, "asymmetry": 0.0, "Vzz_axis": "along c", "isotope": "209Bi", "quadrupole_coupling_size_MHz": 22.7, "highest_NQR_line_MHz": 3.78}, "Bi2": {"Vzz_1e21_V_per_m2": -14.6, "asymmetry": 0.0, "Vzz_axis": "along c", "isotope": "209Bi", "quadrupole_coupling_size_MHz": 149, "highest_NQR_line_MHz": 24.8}, "Ga": {"Vzz_1e21_V_per_m2": 1.88, "asymmetry": 0.0, "isotope": "69Ga", "quadrupole_coupling_size_MHz": 7.78, "highest_NQR_line_MHz": 3.89}, "O1": {"Vzz_1e21_V_per_m2": -5.58, "asymmetry": 0.61, "isotope": "17O", "quadrupole_coupling_size_MHz": 3.45, "highest_NQR_line_MHz": 0.974}, "O2": {"Vzz_1e21_V_per_m2": 6.24, "asymmetry": 0.76, "isotope": "17O", "quadrupole_coupling_size_MHz": 3.86, "highest_NQR_line_MHz": 1.06}}}, "structure": {"cell": {"a": 5.67, "c": 14.802}, "sites": [["Ca", "3a", 0, 0, 0], ["Bi", "3a", 0, 0, 0.2146], ["Bi", "3a", 0, 0, 0.723], ["Ga", "3a", 0, 0, 0.5094], ["O", "9b", 0.0027, 0.4058, 0.7806], ["O", "9b", 0.0064, 0.7324, 0.6047]], "relaxed_in": "r²SCAN", "starting_structure": "a calculated one from the Alexandria database"}, "ground_state": {"method": "r²SCAN", "program": "dft", "energy_above_hull_meV_per_atom": 100, "magnetic_order": "ferromagnetic", "kind_of_order_is_decided_in_this_method": false}, "notes_on_the_results": {"notes": ["By Löwdin's projections, Bi1's p orbital along the axis of Vzz holds 0.57 electrons, and the two across it 0.54 each on average; Bi2's p orbital along the axis of Vzz holds 0.55 electrons, and the two across it 0.53 each on average. These counts move charge from anions to cations, so they compare only between sites with like neighbours, and to about 0.03 electron. In our tests an imbalance of under 0.2 electron followed the gradient poorly.", "The remaining notes are on the crystal's structure and ground state.", "The magnetic order is undecided, since the lowest states are too close to rank with confidence.", "The gap depends on the order: in r²SCAN and on the same k-points, another state, with opposed spins and no net moment, has a gap that is 0.12 eV wider.", "In r²SCAN, a gap as narrow as this crystal's is often half the real one, or less.", "By the formula's charges, its Bi has a partly filled s shell, so in the real crystal those ions may split into two valences, and have no moments. In our tests the lowest forms of BaBiO₃, SrBiO₃ and BiO₂ had two Bi sites and no moments."]}, "run_times": {"this_property": ["r²SCAN single point with electric field gradients (10 atoms, 392 k-points, spin-polarised, 800 eV cutoff): 43 s on 16 vCPUs (AMD EPYC).", "r²SCAN single point (10 atoms, 392 k-points, spin-polarised): 29 s on 16 vCPUs (AMD EPYC).", "Together these used 19 vCPU-minutes."]}}